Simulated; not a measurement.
{"formula": "Ba2Cd2Sb3", "space_group": "C2/m", "property": "lattice thermal conductivity", "of": {"temperature_K": 600}, "method": {"name": "the phonons' Boltzmann equation with three-phonon, four-phonon and isotope scattering, and wave-like tunnelling between branches, on forces from r²SCAN+rVV10", "program": "The DFT code, phono3py 4.13 and FourPhonon 1.3, with our own scripts for the force constants", "known_error": "In our tests near 300 K, some in PBEsol, crystals that were too anharmonic for this method or had imaginary modes came out at 0.3 to 4 times the measured value."}, "notes": ["An element's sites are numbered in the order in which the structure lists them.", "Wavevectors q are in the reciprocal axes of the conventional cell.", "The values leave out spin–orbit coupling."], "caution": "Some of these results are doubtful; see the notes after them.", "structure": {"cell": {"a": 18.131, "b": 4.846, "c": 13.45, "beta": 126.84}, "sites": [["Ba", "4i", 0.1018, 0, 0.4439], ["Ba", "4i", 0.2359, 0, 0.8372], ["Cd", "4i", 0.0908, 0, 0.1529], ["Cd", "4i", 0.4581, 0, 0.1897], ["Sb", "4i", 0.1126, 0, 0.9572], ["Sb", "4i", 0.3454, 0, 0.6971], ["Sb", "4i", 0.4193, 0, 0.375]], "relaxed_in": "r²SCAN+rVV10", "starting_structure": "a measured one from the Crystallography Open Database"}, "values": {"conductivity_W_per_m_K": null}, "ground_state": {"method": "r²SCAN+rVV10", "program": "dft", "energy_above_hull_meV_per_atom": 0, "magnetic_order": "none"}, "notes_on_the_results": {"notes": ["The conductivity isn't settled, since in displacements as large as thermal motion's at 600 K the cubic forces are 32.6% of the harmonic ones, and we trust force constants of the lattice at rest only up to 30%. Its phonons' widths are on average 5.1% of their frequencies. The fitted force constants give no imaginary phonon.", "The solution itself came to 0.73 W/(m K), as a mean over directions. That and the figures below may be far off, and count as no values. In our tests, crystals that were too anharmonic mostly came out at 0.4 to 0.9 times their measured conductivities, but CuI at 4 times. The force constants were fitted to the forces in 100 randomly displaced supercells, without the long-range forces of Born charges, for which the crystal's gap in r²SCAN+rVV10 is too narrow.", "By direction, the solution came to 0.63 W/(m K) along a, 0.85 along b and 0.73 along c, and its principal values are 0.61, 0.73 and 0.85. The lowest lies 10° from the normal to b and c.", "The heat capacity is 1.22 MJ/(m³ K). In displacements as large as classical thermal motion's, the cubic forces are 33% of the harmonic ones. The strongest bonds set that figure, which says little of a loosely held atom. Over all the modes, most of which carry little heat, the phonons' widths are on average 5.1% of their frequencies. Four-phonon collisions make 11% of the scattering of those that carry the heat.", "Half of the heat is carried by phonons below 27 cm⁻¹, and nine tenths below 67, in a spectrum that reaches 177 and whose widest gap runs from 150 to 174. Half is carried by free paths of over 15 nm, in modes that hold 0.66% of the heat capacity. Half is carried by phonons that are faster than 1.7 km/s, and half by those that live longer than 8.1 ps. These medians follow whichever modes still carry the heat, so more scattering can raise them.", "By frequency, 32% of the heat is carried below 20 cm⁻¹, and from there, in steps of 10 cm⁻¹, the shares are 25, 17, 8, 6, 3, 2 and 2%, with 5% above 90. By branch, counted from the lowest at each wavevector, the first 6 carry 25, 23, 27, 4, 3 and 2%, and the other 36 together 17%.", "These are the 8 modes with the largest shares of the heat on this mesh of 450 wavevectors, each with its number of equivalent wavevectors, its frequency, speed and lifetime, and their joint share: branch 3 at q = (0, 1/15, 0), ×2, 16 cm⁻¹, 3.4 km/s, 42 ps, 4.6%; branch 3 at q = (0, 0, 1/5), ×2, 20 cm⁻¹, 3.1 km/s, 31 ps, 4.2%; branch 1 at q = (0, 1/15, 1/5), ×4, 12 cm⁻¹, 1.7 km/s, 40 ps, 2.5%; branch 3 at q = (0, 1/15, 1/5), ×4, 27 cm⁻¹, 3.4 km/s, 9.4 ps, 2.3%; branch 3 at q = (1/3, 1/15, −1/5), ×4, 26 cm⁻¹, 3.2 km/s, 9.7 ps, 2.2%; branch 3 at q = (1/3, 0, −1/5), ×2, 22 cm⁻¹, 3.4 km/s, 12 ps, 2.0%; branch 3 at q = (1/3, 0, 0), ×2, 24 cm⁻¹, 2.9 km/s, 18 ps, 1.9%; branch 2 at q = (1/3, 1/15, −1/5), ×4, 16 cm⁻¹, 2.1 km/s, 18 ps, 1.7%. The modes nearest Γ also stand for the longer waves that the mesh misses, so their shares, and those of the lowest frequencies, depend on the mesh.", "It would be 11% higher without four-phonon scattering, the same with one isotope of each element, and 1% lower by relaxation times, which treat every collision as resisting the flow. Tunnelling between modes gives 22% of it, or 0.16 W/(m K), which is left out of the shares of the heat above. Our own correction for the longest sound waves, which phono3py's mesh samples poorly, gives 12% of the conductivity. In grains of 100 nm, whose walls scatter every phonon, it is 0.61 W/(m K), or 84% as much. That includes 0.16 W/(m K) of tunnelling, which was calculated again with the walls' scattering added to the modes' widths. Of the heat in those grains, tunnelling aside, half is carried below 31 cm⁻¹ and nine tenths below 74, and the lowest three branches carry 67%. With tunnelling, the conductivity within such a grain is 0.53 W/(m K) along a, 0.71 along b and 0.60 along c. Tunnelling isn't calculated again for the mean values without four-phonon scattering and with one isotope of each element, but is held at 0.16 W/(m K).", "By the fitted force constants, the lowest optical mode at Γ is 40 cm⁻¹, with 53% of its kinetic energy on Cd (33% on Cd2 and 20% on Cd1) and 39% on Sb (20% on Sb2 and 13% on Sb3); and the lowest mode of the waves that double the cell, at q = (0, 0, 1/2), is 28 cm⁻¹, moving the atoms mostly along a, with 42% of its kinetic energy on Cd (28% on Cd1 and 14% on Cd2), 36% on Sb (21% on Sb1 and 11% on Sb2) and 22% on Ba (22% on Ba2). Under 40 cm⁻¹ the fit can be off by tens of cm⁻¹, and can hide a weak instability. A mode can be low because its atoms are heavy, so these shares needn't show which atom is held most loosely.", "At 600 K its phonons are strongly damped. Heat then also shifts their frequencies, which is left out, and can change the value by a third or more.", "A separate calculation of its harmonic spectrum, by frozen waves, found no imaginary mode at its own wavevectors.", "The remaining notes are on the crystal's structure and ground state.", "In r²SCAN+rVV10, a gap as narrow as this crystal's is often half the real one, or less."]}, "run_times": {"this_property": ["Drawing of randomly displaced supercells: 2 s on 4 vCPUs (AMD EPYC).", "r²SCAN+rVV10 single point, 104 runs: from 26 s (42 atoms, 12 k-points) to 4.3 min (70 atoms, 32 k-points) on 16 vCPUs, summing to 2.6 h.", "phono3py and FourPhonon, phonon Boltzmann transport with three-phonon scattering and randomly sampled four-phonon processes, after a fit of force constants to given forces (14 atoms, 450 three-phonon q-points): 4.6 min on 16 vCPUs (AMD EPYC).", "Together these used 43 vCPU-hours."]}}